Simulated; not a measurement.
{"formula": "CaSb", "space_group": "P-62m", "property": "relaxed structure and formation energy", "method": {"name": "r²SCAN+rVV10", "program": "dft"}, "notes": ["A learned potential took the relaxation's first steps, and DFT finished it. No distortion of lower symmetry was looked for, except any that an order of spins or orbitals brings, so the crystal may be unstable against one.", "The values with spin–orbit coupling rest on a further run, with no atom moved. All the others leave it out.", "The hull is built from a list of measured and predicted phases of these elements, in the same method. Most of those were relaxed by a learned potential and then loosely by DFT, which in a few left the potential's cell as it was.", "The states at the Fermi level are averaged over about 0.1 eV.", "A label such as Ca1 counts that element's sites, in the structure's order.", "The formation energy is relative to fcc Ca and rhombohedral Sb.", "Our list of phases has no other structure of this formula, so none was compared."], "structure": {"cell": {"a": 8.354, "c": 6.381}, "sites": [["Ca", "3f", 0.3252, 0, 0], ["Ca", "3g", 0.6552, 0, 0.5], ["Sb", "2e", 0, 0, 0.2723], ["Sb", "4h", "1/3", "2/3", 0.2391]], "relaxed_in": "r²SCAN+rVV10", "before_relaxation": {"source": "a guess, made by putting other elements into another crystal's structure, and relaxing or resizing it with learned potentials", "space_group": "P-62m", "cell": {"a": 8.371, "c": 6.426}, "sites": [["Ca", "3f", 0.3225, 0, 0], ["Ca", "3g", 0.656, 0, 0.5], ["Sb", "2e", 0, 0, 0.2728], ["Sb", "4h", "1/3", "2/3", 0.233]]}}, "values": {"formation_energy_eV_per_atom": -1.09, "energy_above_hull_meV_per_atom": 0, "cohesive_energy_eV_per_atom": 3.6, "band_gap_eV": 0.0, "states_at_fermi_level_per_eV_per_atom": 0.19, "unenhanced_sommerfeld_coefficient_mJ_per_K2_per_mol_of_atoms": 0.44, "density_g_per_cm3": 4.18, "volume_Å3_per_atom": 32.14, "magnetic_order": "none", "formation_energy_with_spin_orbit_eV_per_atom": -1.091, "band_gap_with_spin_orbit_eV": 0.0, "states_at_fermi_level_with_spin_orbit_per_eV_per_atom": 0.18, "dimensions_of_bonding": 3, "is_polar": false, "nearest_neighbours_Å": {"Sb–Sb": 2.91, "Ca–Sb": 3.2}, "neighbours": {"Ca1": "6 Sb (4 at 3.21 and 2 at 3.22 Å)", "Ca2": "6 Sb (4 at 3.20 and 2 at 3.23 Å)", "Sb1": "2 Sb at 2.91 and 3.47 Å and 6 Ca (3 at 3.22 and 3 at 3.23 Å)", "Sb2": "2 Sb at 3.05 and 3.33 Å and 6 Ca (3 at 3.20 and 3 at 3.21 Å)"}, "lowest_mixture_of_other_formulas": [{"formula": "Ca11Sb10", "space_group": "I4/mmm", "share_of_atoms": 0.808, "formation_energy_eV_per_atom": -1.126, "structure_is_from": "the Materials Project"}, {"formula": "Ca2Sb3", "space_group": "Pnna", "share_of_atoms": 0.192, "formation_energy_eV_per_atom": -0.874, "structure_is_by_analogy": true}], "energy_above_that_mixture_meV_per_atom": -12}, "notes_on_the_results": {"notes": ["The relaxed crystal is itself among the listed phases, one built by analogy with a form of CaAs.", "No moments survive from a start with parallel spins.", "It has no gap, as the valence and conduction bands overlap, by at least 0.55 eV.", "With spin–orbit coupling it has no gap, as the valence and conduction bands overlap by at least 0.80 eV. Without it there is none, as they overlap by at least 0.55 eV. The two overlaps come from different k-points, so a change in them needn't all be the coupling's."], "on_the_method": {"known_error": "On compounds with a large volume per atom in our tests, it missed measured formation enthalpies by 0.06 eV per atom and volumes by 1.7% on average. Its competing phases and elements may have used any of our builds. Put on one zero, their energies agreed within 0.13 meV per atom in nine of ten, but about one magnetic run in fifty ended in another state."}}, "run_times": {"relaxation_and_ground_state": ["The learned potential PET-MAD, first guess at the structure, which DFT may not use (12 atoms): 14 s on 4 vCPUs (AMD EPYC).", "r²SCAN+rVV10 single point, 3 runs (12 atoms): from 17 s (150 k-points, light settings) to 37 s (36 k-points, spin-polarised) on 4 vCPUs (AMD EPYC), summing to 89 s.", "r²SCAN+rVV10 single point (12 atoms, 150 k-points, spin-polarised, light settings): 12 s on 16 vCPUs (AMD EPYC).", "r²SCAN+rVV10 relaxation, 2 runs (12 atoms): 19 s (150 k-points, 7 steps) and 32 s (288 k-points, 5 steps) on 16 vCPUs (AMD EPYC).", "r²SCAN+rVV10 single point with band energies, 2 runs (12 atoms, 150 k-points): 22 s (bands at 78 k-points) and 27 s (bands at 171 k-points) on 16 vCPUs (AMD EPYC).", "r²SCAN+rVV10 single point with band energies (12 atoms, 150 k-points, bands at 6 k-points): 23 s on 4 vCPUs (AMD EPYC).", "r²SCAN+rVV10 single point with density of states (12 atoms, 80 k-points, 640-point k-mesh for the density of states): 13 s on 16 vCPUs (AMD EPYC).", "r²SCAN+rVV10+SOC single point with density of states (12 atoms, 80 k-points, 640-point k-mesh for the density of states): 39 s on 16 vCPUs (AMD EPYC).", "r²SCAN+rVV10+SOC single point with band energies (12 atoms, 80 k-points, bands at 9 k-points): 23 s on 16 vCPUs (AMD EPYC).", "Together these used 58 vCPU-minutes."]}}